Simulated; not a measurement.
{"formula": "Fe3PtAl4", "space_group": "Pmmm", "property": "orbital make-up of the electronic states", "method": {"name": "r²SCAN, with Löwdin's projections of the states", "program": "our DFT code", "known_error": "In our tests on 61 crystals, our DFT code and VASP agreed within 0.05 eV on a centre and 1 point on a share nine times in ten, but another choice of orbitals often changes a share by 10 to 60% of itself, and typically moves a centre by 0.1 eV, or by 0.3 for an early metal's d and 0.7 for a metal's p."}, "notes": ["Our DFT code projects the states on free atoms' orbitals, made orthogonal by Löwdin's method, and our own script averages over energy, so counts and shares are approximate.", "A shell's centre is the mean energy of the middle 80% of its filled states, over all its element's atoms, and its marks are the means around their 10% and 90% points. Its count includes its share of the bonds, so a formally empty shell has one too.", "Energies are from the Fermi level, and states are counted down to −12 eV, or −17 for Al 3p. A shell may have gaps between its marks, so its centre is a mean and needn't be a level. Weight in a distant band can pull a mark far out, and the centre too.", "Densities of states are of both spins, and are converged to about 5%, except beside narrow peaks and in dips. Those at the Fermi level are averaged over about 0.1 eV, so beside a steep edge they take in its tail.", "The rest of the states lies in shells that aren't named, such as most elements' outer s, or in no orbital, as between the atoms. Most metals' empty p shells aren't projected on, so their neighbours' counts and shares take in part of that weight.", "These states are calculated without spin–orbit coupling, which would split Pt 5d.", "The remaining notes are on the crystal's structure and ground state.", "r²SCAN puts the magnetic metals Cr, Fe and Co too low in energy beside many of their compounds, so one that has been made can seem unstable, most of all where that element is among its competing phases.", "r²SCAN can give a metal moments that are too large, or that the real one lacks, and can choose the wrong order."], "caution": "The crystal's structure or ground state is in some doubt; see the notes after the results.", "values": {"filled_shells": {"Fe 3d": {"electrons_per_atom": 6.9, "centre_eV": -2.5, "lower_mark_eV": -4.5, "upper_mark_eV": -0.8}, "Pt 5d": {"electrons_per_atom": 9.0, "centre_eV": -4.77, "lower_mark_eV": -6.7, "upper_mark_eV": -2.3}, "Al 3p": {"electrons_per_atom": 2.4, "centre_eV": -4.52, "lower_mark_eV": -8.5, "upper_mark_eV": -1.3}}, "states_at_the_fermi_level_per_eV_per_atom": 0.25, "mean_states_per_eV_per_atom_in_ranges_from_the_fermi_level": {"−1.5 to 0 eV": 0.63, "−0.3 to 0 eV": 0.25, "0 to 0.3 eV": 0.33, "0 to 1.5 eV": 0.55}, "shares_at_the_fermi_level_percent": {"Fe 3d": 59, "Al 3p": 23, "Pt 5d": 7, "the rest": 10}, "states_at_the_fermi_level_per_eV_per_atom_of_its_element": {"Fe 3d": 0.39, "Pt 5d": 0.14, "Al 3p": 0.11}}, "structure": {"cell": {"a": 3.429, "b": 3.908, "c": 7.792}, "sites": [["Fe", "1a", 0, 0, 0], ["Fe", "2r", 0, 0.5, 0.2461], ["Pt", "1c", 0, 0, 0.5], ["Al", "1f", 0.5, 0.5, 0], ["Al", "1h", 0.5, 0.5, 0.5], ["Al", "2s", 0.5, 0, 0.2433]], "relaxed_in": "r²SCAN", "starting_structure": "a guess, made by putting other elements into a known structure and scaling its cell"}, "ground_state": {"method": "r²SCAN", "program": "our DFT code", "energy_above_hull_meV_per_atom": 73, "magnetic_order": "antiferromagnetic"}, "notes_on_the_results": {"notes": ["Within 1.5 eV of the Fermi level the density of states, per eV and atom and averaged over about 0.1 eV, is highest (0.89) at −1.30 eV. Within 1.5 eV of the Fermi level it is lowest (0.25) at the Fermi level.", "The remaining notes are on the crystal's structure and ground state.", "The crystal's relaxation moved far from the starting structure."]}, "run_times": {"this_property": ["Our DFT code, r²SCAN single point with density of states (16 atoms, 270 k-points, 1,615-point k-mesh for the density of states, spin-polarised): 28 s on 16 vCPUs (AMD EPYC)."]}}